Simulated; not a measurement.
{"formula": "C6H18N4O4", "space_group": "P2_1/c", "property": "relaxed structure and formation energy", "method": {"name": "r²SCAN+rVV10", "program": "dft", "known_error": "On molecular and organic crystals with hydrogen in our tests, none with a Hubbard U, it put 14 formation energies 0.1 eV per atom below their measured enthalpies, and made volumes 5% too small, on average. Its competing phases and elements may have used any of our builds. Put on one zero, their energies agreed within 0.13 meV per atom in nine of ten, but about one magnetic run in fifty ended in another state."}, "notes": ["The hull is built from a list of measured and predicted phases of these elements, in the same method. Most of those were relaxed by a learned potential and then loosely by DFT, which in a few left the potential's cell as it was.", "The formation energy leaves out zero-point energy, which matters with so much hydrogen, and in our tests those of compounds rich in N–H bonds lay 0.06 to 0.19 eV per atom below their measured enthalpies.", "The cohesive energy is relative to free atoms, and not to free molecules.", "An organic compound can lie far above the hull and still keep, since its bonds change only over high barriers.", "The groups are judged by their atoms' distances, and leave out bonds to metals.", "A label such as C1 counts that element's sites, in the structure's order.", "The formation energy is relative to graphite, H₂ molecules, O₂ molecules and N₂ molecules.", "Our list of phases has no other structure of this formula, so none was compared.", "In a crystal of molecules, the gap in r²SCAN+rVV10 was typically 35 to 45% narrower than by G₀W₀ in our tests."], "structure": {"cell": {"a": 5.13, "b": 7.079, "c": 14.175, "beta": 100.08}, "sites": [["C", "4e", 0.0395, 0.0619, 0.0441], ["C", "4e", 0.1916, 0.5951, 0.4042], ["C", "4e", 0.452, 0.1065, 0.3597], ["H", "4e", 0.1132, 0.1981, 0.0231], ["H", "4e", 0.146, 0.6492, 0.8497], ["H", "4e", 0.1373, 0.6021, 0.1197], ["H", "4e", 0.2016, -0.0049, 0.0936], ["H", "4e", 0.2538, 0.0376, 0.8756], ["H", "4e", 0.236, 0.2036, 0.2363], ["H", "4e", 0.2846, 0.5161, 0.0257], ["H", "4e", 0.3609, 0.6528, 0.4539], ["H", "4e", 0.4176, 0.7064, 0.26], ["O", "4e", 0.1243, 0.7212, 0.3242], ["O", "4e", 0.2514, 0.0661, 0.397], ["N", "4e", 0.3031, 0.5681, 0.0936], ["N", "4e", 0.4235, 0.1877, 0.2732]], "relaxed_in": "r²SCAN+rVV10", "before_relaxation": {"source": "a measured one from the Crystallography Open Database", "space_group": "P2_1/c", "cell": {"a": 5.205, "b": 7.364, "c": 14.606, "beta": 98.6}, "sites": [["C", "4e", 0.0372, 0.0614, 0.0416], ["C", "4e", 0.1814, 0.586, 0.4025], ["C", "4e", 0.4488, 0.0925, 0.3603], ["H", "4e", 0.0878, 0.1792, 0.0206], ["H", "4e", 0.1252, 0.6873, 0.8446], ["H", "4e", 0.1788, 0.5929, 0.1202], ["H", "4e", 0.1861, 0.01, 0.081], ["H", "4e", 0.227, 0.0314, 0.8794], ["H", "4e", 0.2719, 0.1817, 0.2452], ["H", "4e", 0.2905, 0.5191, 0.0397], ["H", "4e", 0.3326, 0.6322, 0.4427], ["H", "4e", 0.44, 0.6898, 0.2484], ["O", "4e", 0.1181, 0.7076, 0.3258], ["O", "4e", 0.2522, 0.0522, 0.397], ["N", "4e", 0.3118, 0.5649, 0.0945], ["N", "4e", 0.424, 0.1629, 0.2758]]}}, "values": {"formation_energy_eV_per_atom": -0.495, "energy_above_hull_meV_per_atom": 73, "cohesive_energy_eV_per_atom": 4.21, "band_gap_eV": 5.91, "gap_is_direct": false, "least_direct_gap_eV": 5.99, "density_g_per_cm3": 1.38, "volume_Å3_per_atom": 7.92, "magnetic_order": "none", "covalent_groups_of_non_metals_per_formula_unit": {"C4H10O2": 1, "CH4N2O": 2}, "dimensions_of_bonding": 0, "is_polar": false, "nearest_neighbours_Å": {"H–O": 0.98, "H–N": 1.01, "C–H": 1.09, "C–O": 1.27}, "neighbours": {"C1": "2 H at 1.10 Å (107° apart) and 2 C at 1.52 Å (C–C–C 112°)", "C2": "2 H at 1.09 and 1.10 Å (108° apart), 1 O at 1.44 Å and 1 C at 1.52 Å (O–C–C 112°)", "C3": "1 O at 1.27 Å and 2 N at 1.34 Å", "H1, H4, H5 and H8": "1 C at 1.09 to 1.10 Å", "H2": "1 O at 0.98 Å, facing 1 O at 1.71 Å (O–H···O 168°)", "H3, H6, H7 and H9": "1 N at 1.01 to 1.02 Å, facing 1 O at 1.89 to 1.98 Å (N–H···O 145 to 177°)", "O1": "1 H at 0.98 Å and 1 C at 1.44 Å", "O2": "1 C at 1.27 Å", "N1 and N2": "2 H at 1.01 to 1.02 Å (119 to 121° apart) and 1 C at 1.34 Å"}, "lowest_mixture_of_other_formulas": [{"formula": "NH3·H2O", "space_group": "Pbca", "share_of_atoms": 0.656, "formation_energy_eV_per_atom": -0.675}, {"formula": "NH4CH2O2N", "space_group": "Ibam", "share_of_atoms": 0.172, "formation_energy_eV_per_atom": -0.731, "structure_is_from": "the Materials Project"}, {"formula": "C", "share_of_atoms": 0.172}], "energy_above_that_mixture_meV_per_atom": 73}, "measured": ["Measured at 298 K: a = 5.205 Å, b = 7.364 Å, c = 14.606 Å and β = 98.60° (Lee et al., New Journal of Chemistry, 2005; COD 7050100). The relaxed volume is 8.4% smaller. In the measured cell, the relaxed fractional coordinates put every atom but H within 0.19 Å of its measured place, and every H within 0.31 Å. A measured place of H is often rough, above all where it was found with X-rays, which hardly see H and put it too near the atom that it is bonded to.", "Measured: volume 8.65 Å³/atom (298 K, diffraction)."], "notes_on_the_results": {"notes": ["DFT reaches this structure both by itself and after a learned potential has taken the relaxation's first steps. No distortion of lower symmetry was looked for, except any that an order of spins or orbitals brings, so the crystal may be unstable against one.", "Its volume ends 8% smaller than in the measured structure from which it began. The calculation leaves out thermal and zero-point expansion.", "The strongest bonds, judged by their lengths, form separate C₄H₁₀O₂ and CH₄ON₂ groups, and the shortest contact between those is H–O at 1.71 Å. Between atoms other than H it is O–O at 2.69 Å.", "The relaxed crystal is itself among the listed phases, and the Materials Project or the COD lists a sample in its space group.", "No moments survive from a start with parallel spins.", "The band gap is indirect, from Γ to a point near k = (0, 0.42, 0). The least direct gap lies at a point near k = (0, 0.35, 0). Here k is in the reciprocal axes of the conventional cell."]}, "run_times": {"relaxation_and_ground_state": ["The learned potential PET-MAD, first guess at the structure, which DFT may not use (64 atoms): 27 s on 4 vCPUs (AMD EPYC).", "r²SCAN+rVV10 single point, 2 runs (64 atoms, 24 k-points, spin-polarised): 11 to 12 s each on 16 vCPUs (AMD EPYC).", "r²SCAN+rVV10 relaxation, 4 runs (64 atoms): from 15 s (12 k-points, 9 steps) to 21 s (24 k-points, 12 steps) on 16 vCPUs (AMD EPYC), summing to 71 s.", "r²SCAN+rVV10 single point with band energies, 3 runs (64 atoms, 24 k-points): from 7 s (bands at 9 k-points) to 21 s (bands at 53 k-points) on 16 vCPUs (AMD EPYC), summing to 37 s.", "Together these used 37 vCPU-minutes."]}}